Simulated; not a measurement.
{"formula": "BiCu3S3", "space_group": "P2_12_12_1", "property": "the optical frequencies, with the atoms that move in each", "method": {"name": "lattice dynamics at Γ, starting from the crystal as relaxed in B3LYP", "program": "our DFT code", "run_in": "B3LYP", "as_run": ["Our DFT code calculated the vibrations at Γ by perturbation theory in B3LYP, for the relaxed crystal. The force constants come from a coarser k-mesh than usual, and are corrected by the change that r²SCAN shows between the two."], "in_general": "The harmonic frequencies at the zone centre of the primitive cell are calculated in the ground state's own method and magnetic order, for a metal or an insulator. They leave out the longitudinal shift, anharmonicity and the rest of the zone, so they can't show that a crystal is stable. Against 15 or more crystals' measurements, r²SCAN's and HSE06's highest frequency was typically 2 or 3% off, more if soft. Our DFT code gives the force constants, or VASP the forces on displaced atoms, from which our own scripts take them. The scripts impose the crystal's symmetry and the acoustic sum rule, and find the modes."}, "notes": ["Our DFT code calculated the vibrations at Γ by perturbation theory in B3LYP, for the relaxed crystal. The force constants come from a coarser k-mesh than usual, and are corrected by the change that r²SCAN shows between the two."], "values": {"lowest_optical_vibration_at_Γ_in_cm⁻¹": 29, "highest_vibration_at_Γ_without_the_longitudinal_shift_in_cm⁻¹": 327}, "structure": {"cell": {"a": 6.954, "b": 8.486, "c": 10.417}, "sites": [["Bi", "4a", 0.1346, 0.2259, 0.2685], ["Cu", "4a", 0.0184, 0.5692, 0.5438], ["Cu", "4a", 0.0918, 0.1816, 0.5957], ["Cu", "4a", 0.1605, 0.3512, 0.9026], ["S", "4a", 0.0675, 0.8036, 0.4308], ["S", "4a", 0.0842, 0.8384, 0.0531], ["S", "4a", 0.103, 0.5541, 0.7602]], "relaxed_in": "B3LYP", "starting_structure": "a measured one from the Crystallography Open Database"}, "notes_on_the_results": {"notes": ["Optical vibrations at Γ in cm⁻¹, each with the element that has the largest share of its kinetic energy: 29 (60% Bi), 36 (65% Cu), 40 (45% Bi), 45 (46% Bi), 46 (58% Cu), 49 (61% Bi), 49 (69% Bi), 50 (74% Bi), 51 (66% Cu), 52 (48% Cu), 56 (68% Cu), 57 (62% Cu), 57 (49% Bi), 59 (50% Cu), 60 (72% Cu), 61 (62% Cu), 67 (67% Cu), 70 (74% Cu), 70 (72% Cu), 71 (86% Cu), 73 (68% Cu), 73 (95% Cu), 73 (73% Cu), 76 (59% Cu), 76 (62% Cu), 77 (71% Cu), 79 (79% Cu), 81 (87% Cu), 83 (92% Cu), 86 (81% Cu), 86 (89% Cu), 96 (73% Cu), 97 (89% Cu), 97 (94% Cu), 98 (92% Cu), 105 (92% Cu), 109 (90% Cu), 112 (62% Cu), 113 (83% Cu), 115 (63% Cu), 126 (90% Cu), 133 (81% Cu), 136 (88% Cu), 137 (86% Cu), 138 (85% Cu), 193 (71% S), 200 (80% S), 206 (77% S), 216 (83% S), 217 (79% S), 222 (86% S), 231 (73% S), 235 (75% S), 236 (79% S), 236 (79% S), 236 (86% S), 237 (81% S), 242 (82% S), 242 (82% S), 245 (84% S), 258 (86% S), 259 (89% S), 263 (90% S), 263 (86% S), 270 (86% S), 270 (91% S), 275 (87% S), 276 (88% S), 278 (96% S), 281 (90% S), 288 (93% S), 289 (90% S), 289 (89% S), 295 (87% S), 298 (93% S), 299 (89% S), 302 (93% S), 305 (89% S), 307 (89% S), 319 (91% S), 327 (92% S). In a polar crystal these are the transverse frequencies.", "Each element's frequency in cm⁻¹, if one of its atoms moved in every primitive cell, all in step, with the other atoms held, as a root mean square over sites and directions: Bi 104, Cu 116 and S 247. The root mean square of all the frequencies at Γ, with the three acoustic ones as zero, is 183 cm⁻¹."]}, "run_times": {"this_calculation": ["Our DFT code, B3LYP DFPT Γ-point phonons with their ground state (28 atoms, 8 k-points): 76 min on 32 vCPUs (Intel Xeon).", "Our DFT code, r²SCAN DFPT Γ-point phonons with their ground state, 2 runs (28 atoms): 62 s (8 k-points) and 4.5 min (54 k-points) on 16 vCPUs (AMD EPYC).", "Together these used 42 vCPU-hours."]}}